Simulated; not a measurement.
{"film": "amorphous InGaZnO₄ of low density (4.75 g/cm³)", "defect": "one H in an oxygen vacancy", "method": "Plane-wave PAW DFT in VASP 6.6.1, with the potentials In_d, Ga_d_GW, Zn, O and H, at 450 eV, in a periodic amorphous cell of about 72 metal atoms, made self-consistent at the one k-point (¼, ¼, ¼). Each run begins with a rough one in PBEsol, which in a charged cell gives a BRMIX warning, as it starts from neutral atoms. Every run is a single point at a structure that r²SCAN relaxed in our DFT code, in a cell that a learned potential had quenched. A defect's structure is a minimum from a search about one site. It needn't be the lowest there, nor its charge the stable one. The cell has one defect for about 100 O, and a uniform background cancels any charge. Its O are matched to the perfect film's by the least movement, which also names any vacant site, and a distance from the defect is from the nearest of that site and its H. r²SCAN and LAK are meta-GGAs, and HSE06 is a screened hybrid. A shift is a core electron's binding energy, as XPS sees it, less its element's mean in the perfect cell. An initial-state shift has no hole, and is that of the depth of r²SCAN's 1s level, for the metals too. A shift with the hole comes from the cost in total energy of taking an electron from one atom's O 1s, In 3d, Ga 2p or Zn 2p shell and out of the cell, while the valence electrons relax, without spin, and the atoms and the other core electrons are held. That cost less the 1s level's depth is set against its mean over eight O, or two atoms of that metal, drawn at random from the perfect cell, and the difference is added to the initial-state shift. A defect's cell is aligned with the perfect one on the levels of the half of the atoms that lie furthest from the defect. The atoms described are any hydroxyl's O, the nearest metal to any H on metal and, where electrons are trapped, the nearby metal or pair of metals whose spheres gain most s electrons in r²SCAN. Beside an H, those must also match the metals that hold the electrons in our DFT code. If that leaves no O or no metal, the most changed one is added, which is that within 4 Å whose 1s level the defect moves most, up or down. In, Ga and Zn count as bonded to O within 2.65, 2.35 and 2.5 Å, and to H within 2.45, 2.2 and 2.25, and H to O within 1.3.", "film's_making": "The film is modelled by 8 cubic, periodic and stoichiometric cells of 168 atoms, with no surface and no hydrogen of their own. A learned potential cooled each from a melt, at 10 K/ps from 1,900 to 700 K, in a swollen box that it then released, which left it less dense, with wider voids. r²SCAN relaxed the cells to zero pressure, though a cube keeps a shear stress of about 1 GPa, and aged them: it put a vacancy (neutral, and +2) or a proton at each O, or a hydride beside each metal atom, relaxed, undid that and relaxed again, and kept any form that was over 0.04 eV lower with no O–O or metal–metal bond. A wider search can still find lower ones. A sputtered or ALD film isn't made so, and its structure may differ.", "known_errors": "An initial-state shift can have the wrong sign beside a defect: in our first 450 or so defects, r²SCAN's hole added 0.4 to 1.0 eV at a hydroxyl, and took 0.3 to 1.0 eV from a metal with trapped electrons, 0.2 ± 0.1 from a hydride's metal and 0.1 ± 0.2 from an O beside a vacancy. Beside a charged defect that was alone, with no free carriers, the shifts would be roughly 0.2 eV higher for each positive charge and lower for each negative one, which can be 100% of them, and that isn't added. The few drawn atoms leave the zero of the shifts with a hole unsure by about 0.04 eV, or 8% of a shift of 0.5 eV. In five defects' cells, a cutoff of 600 eV or four k-points moved r²SCAN's shifts by at most 0.01 eV, or 2% of their mean size. Between gases, such shifts were within about 5% of those of PySCF with all electrons, though each metal had only two or three gases. No larger cell was tried, and no second code has repeated a film.", "lab_check": "Against hydroxyls' measured O 1s shifts in eight crystalline hydroxides and oxyhydroxides, r²SCAN's were 14% (0.16 eV) off on average, mostly too small, which passes our bar of 25%. LAK's and HSE06's were 12% off. In amorphous InGaZnO₄, ZnGa₂O₄ and ZnAl₂O₄, seven separations of O 1s from a metal's line, less the same in that metal's own oxide, were 92% (0.23 eV) off in r²SCAN, which misses that bar, though the sources themselves scatter by 0.1 to 0.3 eV. The shifts of metal–metal bonds in GaSe and InSe had the right sign and were 33% too small, but are too few for a test. No shift at a vacancy or a hydride was checked.", "series": "XPS shifts: single H atoms in oxygen vacancies in amorphous InGaZnO₄ of low density (4.75 g/cm³)", "cell": {"name": "cell 8, site 99", "atoms_with_no_defect": "In24 Ga24 Zn24 O96", "side_Å": 13.98, "film's_density_g/cm³": 4.75}, "charge": "−1", "hydrogen_is": "H on metal", "metals_about_the_vacant_site_in_the_perfect_film": "In2GaZn", "atoms_within_4_Å_of_the_defect_or_described_below,_by_their_numbers_in_this_cell,_xyz_in_Å": "the vacant site: 0.08 0.16 -0.25; H 167: 0.00 0.00 0.00; Ga 42: -1.35 0.71 0.46; Zn 50: -1.00 -0.26 -2.57; In 6: 1.83 -1.20 -1.65; O 131: -0.34 -1.93 -1.93; O 166: -2.52 0.11 -1.03; O 78: -1.25 2.50 0.54; O 160: -2.12 -0.13 1.97; O 132: 1.04 0.22 -3.04; In 16: 2.34 0.62 1.71; O 84: 0.58 1.43 2.63; O 125: -0.61 -3.18 0.88; Zn 57: 1.28 2.10 -2.75; Zn 61: -1.55 -2.11 2.19; O 165: 3.41 -0.01 -1.00; O 144: 2.30 -2.56 -0.11; O 127: 0.13 -1.69 3.14; Ga 47: -1.18 -3.27 -0.83; Ga 28: -0.95 3.72 -0.74; Ga 38: 0.29 0.02 3.76; O 147: 0.51 3.61 -1.92; O 85: 3.08 2.44 0.74; O 77: -1.80 1.10 -3.58", "about_this_form": ["A wider search in r²SCAN has since found a lower form at this site and charge.", "In r²SCAN this form's highest filled level lies over the conduction edge or within 0.3 eV of it, so in a larger cell the band may take its electrons.", "The perfect film here is a lower form of the cell, to which the search for this defect led, though the drawn atoms are the first form's.", "Its H is bonded as at charge +1, and metals nearby trap the two further electrons. Except in Ga-rich films with no In, such forms nearly always lie over their site's form at +1 in HSE06, even with the Fermi level at the conduction edge.", "The film doesn't go back once this defect is undone, so its changes include a lasting rearrangement."], "atoms": [{"line": "O 1s of atom 78", "is": "the most changed O within 4 Å", "neighbours_(and_how_many_O_each_metal_has)": "Ga at 1.79 Å (4 O), Ga at 1.80 Å (3 O)", "from_the_defect_Å": 2.81, "in_the_perfect_film": "Ga at 1.84 Å (4 O), Ga at 1.88 Å (4 O), In at 2.29 Å (5 O)", "moved_from_there_Å": 0.23, "initial-state_shift_in_r²SCAN_eV": -0.85, "of_which_the_change_from_the_perfect_film_eV": -0.97, "shift_with_the_hole_eV": {"r²SCAN": -0.62, "LAK": -0.59, "HSE06": -0.63}}, {"line": "Ga 2p of atom 42", "is": "the nearest metal to an H on metal", "neighbours": "O at 1.80, 1.89 and 1.99 Å; H at 1.59 Å; nearest metal Zn at 3.20 Å", "from_the_defect_Å": 1.59, "in_the_perfect_film": "O at 1.83, 1.87, 1.88 and 1.88 Å; nearest metal In at 2.92 Å", "moved_from_there_Å": 0.29, "initial-state_shift_in_r²SCAN_eV": -0.05, "of_which_the_change_from_the_perfect_film_eV": -0.4, "shift_with_the_hole_eV": {"r²SCAN": -0.26, "LAK": -0.23, "HSE06": -0.29}}, {"line": "In 3d of atom 16", "is": "a metal with a share of the trapped electrons", "neighbours": "O at 2.15, 2.19 and 2.33 Å; nearest metal In at 2.87 Å", "from_the_defect_Å": 2.96, "in_the_perfect_film": "O at 2.10, 2.10, 2.11, 2.20 and 2.29 Å; nearest metal Ga at 2.92 Å", "moved_from_there_Å": 2.17, "s_electrons_gained_in_r²SCAN": 0.29, "initial-state_shift_in_r²SCAN_eV": 0.05, "of_which_the_change_from_the_perfect_film_eV": -0.36, "shift_with_the_hole_eV": {"r²SCAN": -0.75, "LAK": -0.68, "HSE06": -0.85}}], "other_atoms_within_4_Å": {"columns": "the atom (and its neighbours), its distance from the defect in Å, its initial-state shift in r²SCAN, and the change in that from the perfect film, in eV", "rows": ["Zn 50 (4 O, was 5 O) 2.59 0.47 0.21", "In 6 (5 O, was 6 O) 2.62 -0.01 0.23", "O 131 (InGaZn2) 2.71 0.54 0.16", "O 166 (In2GaZn) 2.71 0.34 -0.30", "O 160 (Ga2Zn) 2.90 0.34 -0.23", "O 132 (In2Zn2) 2.95 0.50 0.32", "O 84 (InGaZn) 3.05 0.01 -0.19", "O 125 (InGaZn) 3.36 -0.28 0.08", "Zn 57 (4 O) 3.39 0.32 -0.09", "Zn 61 (4 O) 3.41 -0.17 -0.03", "O 165 (In2Ga) 3.42 -0.09 -0.41", "O 144 (In3) 3.45 -0.34 0.07", "O 127 (Ga2Zn) 3.56 0.05 -0.07", "Ga 47 (4 O) 3.57 -0.20 0.18", "Ga 28 (4 O) 3.73 -0.33 -0.43", "Ga 38 (4 O) 3.77 0.05 -0.16", "O 147 (InGaZn) 3.86 -0.32 -0.41", "O 85 (InGaZn) 3.90 -0.12 -0.58", "O 77 (In2Zn) 3.93 -0.05 -0.01"]}, "initial-state_shifts_in_r²SCAN_of_the_cell's_95_O": {"mean_change_from_the_perfect_film_of_the_13_within_4_Å_eV": -0.2, "greatest_eV": {"here": 0.82, "at_the_same_sites_in_the_perfect_film": 0.77}, "number_over_+0.8_eV": {"here": 1, "at_the_same_sites_in_the_perfect_film": 0}}, "rough_addition_to_the_shifts_beside_the_defect_if_it_were_alone,_with_no_background_or_free_carriers,_as_a_point_charge_in_the_film's_calculated_static_permittivity_eV": -0.3, "mean_seconds_for_one_hole_on_16_vCPUs,_with_the_last_two_starting_from_r²SCAN's_orbitals": {"the start in PBEsol": 347, "r²SCAN": 625, "LAK": 773, "HSE06": 2978}, "run_times": ["r²SCAN ground state, with core levels and field gradients, in VASP, 2 runs (168 atoms): 540 to 846 s each on 16 vCPUs (Intel Xeon).", "single points with a core hole in r²SCAN, then LAK, then HSE06, in VASP, 3 runs (168 atoms): 4,350 to 5,470 s each on 16 vCPUs (AMD EPYC).", "LAK ground state, with core levels and field gradients, in VASP (168 atoms): 1,260 s on 16 vCPUs (AMD EPYC).", "HSE06 ground state, with core levels and field gradients, in VASP (168 atoms): 3,801 s on 16 vCPUs (Intel Xeon)."]}